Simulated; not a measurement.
{"material": "PdCoO₂ on diamond(001)", "family": "contacts to diamond", "design": {"semiconductor": "diamond", "face": "(001)", "contact": "PdCoO2", "termination": null}, "name": "PdCoO₂ on diamond(001)", "semiconductor": "diamond", "semiconductor_face": "(001)", "contact": "PdCoO2", "contact_structure": "delafossite", "contact_space_group": "R-3m", "spin": "none, so any magnetic order is left out", "terminating_element": null, "segregated_element": null, "method": "Periodic cells of alternating semiconductor and contact, each with two interfaces and its own orientation of the contact, which takes the strain. The learned potential PET-MAD chose each cell's endings and arrangement. Our DFT code then relaxed all but the semiconductor's middle in r²SCAN (PAW, 480 eV). A barrier joins r²SCAN's Fermi level to the bulk's HSE06 band edges through the electrostatic potential in that middle, with spin–orbit coupling in the valence edge. It and the interface energy are means of the cell's two interfaces. The interface energy is against the bulk semiconductor and the strained contact, whose strain energy is the learned potential's, at the chemical potentials given, which are in the middle of any range that is left free, and against the pure element for any added atoms. That with no reservoir has each cell at the potentials that favour it least, of those that the two crystals allow. A relaxation has settled once its forces are under 0.12 eV/Å and the next step promises under 0.03 eV, or once they are under 0.35 eV/Å and two steps have gained under 0.03 eV.", "check_against_measurements": {"summary": "This method failed its comparison with measurements on such contacts. Against published hole barriers of 38 contacts on bare or terminated diamond, it was 0.62 eV off (root mean square), and 0.31 eV too high on average. The difference between two contacts or terminations was 0.66 eV off, which ties with the 0.67 eV of predicting none. Compounds and interface energies are unchecked. That comparison came before terminated faces were made to keep their order, and a rerun of most of those cases was no better. The calculated gap is 5.30 eV, against a measured 5.47 (as quoted by Baumann and Nemanich, Journal of Applied Physics 83, 2072, 1998). So these values are this method's, and aren't known to be a real contact's.", "properties": {}}, "notes": ["every interface is clean and at 0 K; the search lets the outer 3 to 4 Å of each crystal mix, which for a reactive metal can take up most or all of the contact, as that may be only 11 Å thick", "the search is short and can miss the lowest arrangement, and the barriers have no image lowering or band bending", "the k-mesh is shifted to leave out the zone's centre, so states at a band's very edge aren't sampled; a negative barrier means that the Fermi level lies in the band, and its size is rough", "VASP supplied the band edges' small steps from the k-mesh to the true extrema, and the spin–orbit shift"], "electron_barrier_eV": 3.21, "hole_barrier_eV": 2.09, "hse06_band_gap_eV": 5.3, "interface_energy_J_per_m2": 2.27, "interface_energy_with_no_reservoir_J_per_m2": 4.3, "values_are": "means over the cells", "cells_without_a_result": 0, "barrier_standard_error_eV": 0.3, "barrier_standard_error_is": "from these cells' scatter", "chemical_potentials_against_the_elements_eV": {"C": 0.0, "Pd": -1.44, "Co": -1.44, "O": -0.72}, "cells": [{"contact_face": "(0001)", "contact_strains_percent": [5.1, -1.9], "area_angstrom2": 57.1, "formula": "C178Co24O50Pd16", "electron_barrier_eV": 2.91, "hole_barrier_eV": 2.38, "interface_energy_J_per_m2": 2.23, "k_mesh": [6, 4, 1], "largest_force_eV_per_angstrom": 0.283, "relaxation_settled": true, "thickest_mixed_layer_angstrom": 0.2, "contact_atoms": 90, "contact_atoms_over_3.6_angstrom_from_the_semiconductors": 48, "structure_from_the_learned_potential": {"lattice_angstrom": [[2.518, 5.035, 0.0], [-10.071, 2.518, 0.0], [-4.626, 0.26, 33.406]], "species": ["O", "O", "O", "O", "O", "O", "O", "O", "Co", "Co", "Co", "Co", "Co", "Co", "Co", "Co", "O", "O", "O", "O", "O", "O", "O", "O", "C", "C", "C", "C", "C", "C", "C", "C", "O", "C", "C", "C", "C", "C", "C", "C", "C", "C", "C", "C", "C", "C", "C", "C", "C", "C", "C", "C", "C", "C", "C", "C", "C", "C", "C", "C", "C", "C", "C", "C", "C", "C", "C", "C", "C", "C", "C", "C", "C", "C", "C", "C", "C", "C", "C", "C", "C", "C", "C", "C", "C", "C", "C", "C", "C", "C", "C", "C", "C", "C", "C", "C", "C", "C", "C", "C", "C", "C", "C", "C", "C", "C", "C", "C", "C", "C", "C", "C", "C", "C", "C", "C", "C", "C", "C", "C", "C", "C", "C", "C", "C", "C", "C", "C", "C", "C", "C", "C", "C", "C", "C", "C", "C", "C", "C", "C", "C", "C", "C", "C", "C", "C", "C", "C", "C", "C", "C", "C", "C", "C", "C", "C", "C", "C", "C", "C", "C", "C", "C", "C", "C", "C", "C", "C", "C", "C", "C", "C", "C", "C", "C", "C", "C", "C", "C", "C", "C", "C", "C", "C", "C", "C", "C", "C", "C", "C", "C", "C", "C", "C", "C", "O", "C", "C", "C", "C", "C", "C", "C", "C", "O", "O", "O", "O", "O", "O", "O", "O", "Co", "Co", "Co", "Co", "Co", "Co", "Co", "Co", "O", "O", "O", "O", "O", "O", "O", "O", "Pd", "Pd", "Pd", "Pd", "Pd", "Pd", "Pd", "Pd", "O", "O", "O", "O", "O", "O", "O", "O", "Co", "Co", "Co", "Co", "Co", "Co", "Co", "Co", "O", "O", "O", "O", "O", "O", "O", "O", "Pd", "Pd", "Pd", "Pd", "Pd", "Pd", "Pd", "Pd"], "cartesian_positions_angstrom": [[-0.716, 4.461, -12.269], [2.095, 4.387, -12.261], [-1.996, 1.929, -12.256], [-3.497, 4.528, -12.204], [0.825, 1.912, -12.227], [-4.767, 2.059, -12.16], [-6.376, 4.475, -12.15], [-7.698, 1.988, -12.131], [-0.563, 2.8, -11.359], [-6.257, 2.866, -11.324], [0.61, 5.288, -11.34], [-2.132, 5.406, -11.312], [-9.227, 2.785, -11.285], [-3.311, 2.867, -11.269], [-7.876, 5.279, -11.259], [-4.949, 5.325, -11.208], [-1.763, 3.749, -10.304], [-0.737, 1.196, -10.302], [-3.613, 6.313, -10.229], [-6.448, 6.162, -10.213], [0.986, 3.716, -10.107], [-3.475, 1.286, -10.097], [-4.235, 3.797, -9.992], [-8.334, 3.755, -9.997], [-0.681, 1.254, -8.912], [-1.826, 3.759, -8.908], [-3.292, 6.348, -8.872], [-6.771, 6.221, -8.863], [-4.138, 1.302, -8.828], [1.622, 3.742, -8.822], [-9.076, 3.774, -8.791], [-3.506, 3.796, -8.786], [-6.279, 3.778, -8.736], [-1.261, 2.51, -8.112], [1.357, 5.032, -8.066], [-1.356, 5.04, -8.069], [-8.868, 2.48, -8.01], [-3.714, 5.072, -8.001], [-6.238, 2.558, -7.998], [-6.344, 4.989, -7.986], [-3.786, 2.528, -7.97], [-8.799, 5.027, -7.97], [-0.001, 5.028, -7.232], [-5.029, 5.076, -7.154], [-7.554, 2.472, -7.163], [-2.509, 2.442, -7.132], [-0.008, 2.587, -7.138], [-7.55, 7.542, -7.064], [-5.022, 2.566, -7.067], [-2.515, 5.047, -7.059], [-7.564, 4.985, -7.062], [-0.006, 3.798, -6.257], [-2.517, 1.224, -6.261], [-5.037, 6.293, -6.237], [-2.512, 3.762, -6.229], [-5.029, 3.805, -6.22], [-0.008, 1.272, -6.229], [-7.565, 3.742, -6.222], [-5.028, 1.273, -6.195], [-7.556, 6.282, -6.197], [-1.261, 3.782, -5.347], [-1.263, 1.248, -5.351], [1.252, 3.781, -5.338], [-6.296, 3.774, -5.337], [-3.772, 3.782, -5.333], [-3.768, 1.258, -5.337], [-6.294, 6.292, -5.33], [-8.819, 3.772, -5.333], [-3.777, 6.3, -5.334], [-1.258, 2.514, -4.459], [1.257, 5.035, -4.448], [-6.295, 2.519, -4.446], [-3.77, 2.518, -4.447], [1.254, 2.517, -4.45], [-8.816, 2.516, -4.445], [-6.296, 5.032, -4.448], [-3.772, 5.042, -4.446], [-1.257, 5.037, -4.451], [-7.553, 2.518, -3.561], [-7.553, 5.036, -3.561], [-5.036, 2.518, -3.561], [-5.036, 5.036, -3.561], [-2.518, 2.518, -3.561], [-2.518, 5.036, -3.561], [0.0, 0.0, -3.561], [0.0, 2.518, -3.561], [0.0, 5.036, -3.561], [-7.553, 3.777, -2.67], [-7.553, 6.294, -2.67], [-5.036, 3.777, -2.67], [-5.036, 6.294, -2.67], [-2.518, 3.777, -2.67], [-5.036, 1.259, -2.67], [0.0, 1.259, -2.67], [0.0, 3.777, -2.67], [-2.518, 1.259, -2.67], [-3.777, 6.294, -1.78], [-6.294, 3.777, -1.78], [-3.777, 1.259, -1.78], [-3.777, 3.777, -1.78], [-1.259, 1.259, -1.78], [-1.259, 3.777, -1.78], [-6.294, 6.294, -1.78], [-8.812, 3.777, -1.78], [1.259, 3.777, -1.78], [-6.294, 2.518, -0.89], [-6.294, 5.036, -0.89], [-3.777, 2.518, -0.89], [-3.777, 5.036, -0.89], [-1.259, 2.518, -0.89], [-1.259, 5.036, -0.89], [-8.812, 2.518, -0.89], [1.259, 2.518, -0.89], [1.259, 5.036, -0.89], [-2.518, 5.036, 0.0], [-5.036, 2.518, 0.0], [0.0, 5.036, 0.0], [-2.518, 2.518, 0.0], [0.0, 0.0, 0.0], [0.0, 2.518, 0.0], [-5.036, 5.036, 0.0], [-7.553, 2.518, 0.0], [-7.553, 5.036, 0.0], [-2.518, 6.294, 0.89], [-5.036, 3.777, 0.89], [-2.518, 1.259, 0.89], [-2.518, 3.777, 0.89], [0.0, 1.259, 0.89], [0.0, 3.777, 0.89], [-5.036, 6.294, 0.89], [-7.553, 3.777, 0.89], [-7.553, 6.294, 0.89], [-1.259, 3.777, 1.78], [-3.777, 1.259, 1.78], [1.259, 3.777, 1.78], [-1.259, 1.259, 1.78], [-6.294, 6.294, 1.78], [-8.812, 3.777, 1.78], [-3.777, 3.777, 1.78], [-3.777, 6.294, 1.78], [-6.294, 3.777, 1.78], [-1.259, 5.036, 2.67], [-3.777, 2.518, 2.67], [1.259, 5.036, 2.67], [-1.259, 2.518, 2.67], [-8.812, 2.518, 2.67], [1.259, 2.518, 2.67], [-3.777, 5.036, 2.67], [-6.294, 2.518, 2.67], [-6.294, 5.036, 2.67], [0.0, 2.518, 3.561], [0.0, 5.036, 3.561], [-7.553, 5.036, 3.561], [0.0, 0.0, 3.561], [-5.036, 5.036, 3.561], [-7.553, 2.518, 3.561], [-2.518, 2.518, 3.561], [-2.518, 5.036, 3.561], [-5.036, 2.518, 3.561], [-2.52, 1.261, 4.445], [0.003, 3.779, 4.449], [-5.042, 3.774, 4.449], [-5.045, 6.299, 4.453], [0.006, 1.256, 4.454], [-2.516, 6.292, 4.446], [-7.559, 3.771, 4.46], [-2.512, 3.776, 4.446], [-7.552, 6.298, 4.459], [-1.257, 1.269, 5.312], [-3.782, 6.282, 5.312], [-1.251, 3.803, 5.336], [-3.78, 3.75, 5.331], [-3.776, 1.259, 5.353], [-6.307, 3.788, 5.339], [1.266, 3.76, 5.341], [-8.81, 3.761, 5.377], [-6.301, 6.312, 5.374], [-6.296, 2.508, 6.173], [-1.248, 2.565, 6.176], [-3.786, 4.987, 6.179], [1.253, 5.043, 6.174], [-8.803, 4.972, 6.256], [-6.299, 5.1, 6.248], [-3.783, 2.478, 6.266], [-1.26, 5.074, 6.266], [-8.812, 2.516, 6.336], [-0.016, 2.523, 7.085], [-5.02, 5.028, 7.083], [-2.465, 2.561, 7.097], [-2.568, 4.982, 7.108], [-5.098, 2.474, 7.115], [0.049, 5.074, 7.117], [-7.459, 2.514, 7.176], [2.419, 5.031, 7.174], [-7.546, 5.031, 7.226], [-2.521, 3.769, 7.855], [-5.295, 3.757, 7.896], [0.263, 3.782, 7.897], [-4.673, 6.255, 7.936], [-0.358, 1.285, 7.935], [-2.033, 1.329, 7.969], [-3.003, 6.228, 7.98], [-8.133, 6.29, 8.018], [-6.975, 3.786, 8.02], [-4.56, 3.755, 9.101], [-0.476, 3.792, 9.106], [-5.329, 6.264, 9.209], [0.282, 1.31, 9.22], [-2.36, 1.385, 9.319], [-2.68, 6.264, 9.338], [-8.066, 6.356, 9.41], [-7.042, 3.801, 9.418], [-3.861, 2.219, 10.312], [-0.933, 2.267, 10.366], [-5.495, 4.682, 10.377], [0.418, 4.762, 10.394], [-6.677, 2.144, 10.424], [-6.897, 7.293, 10.448], [-2.554, 4.679, 10.435], [-8.246, 4.749, 10.467], [-1.111, 5.556, 11.245], [-2.433, 3.069, 11.257], [-4.039, 5.491, 11.274], [-5.309, 3.024, 11.316], [0.437, 3.118, 11.337], [-6.809, 5.618, 11.366], [-8.093, 3.09, 11.381], [-0.831, 0.645, 11.374], [-1.151, 5.563, 13.285], [-2.434, 3.054, 13.3], [-5.278, 3.025, 13.319], [-8.1, 3.069, 13.368], [-0.846, 0.582, 13.365], [-4.02, 5.533, 13.303], [-6.835, 5.592, 13.358], [0.412, 3.089, 13.353], [-1.171, 5.563, 15.292], [-2.43, 3.042, 15.3], [-5.275, 3.045, 15.301], [-8.113, 3.056, 15.341], [-0.86, 0.531, 15.349], [-4.015, 5.566, 15.293], [-6.856, 5.574, 15.337], [0.4, 3.048, 15.34], [-1.048, 3.902, 16.254], [-2.31, 1.382, 16.261], [-5.139, 1.38, 16.233], [-5.456, 6.419, 16.259], [1.78, 3.904, 16.288], [-3.879, 3.898, 16.233], [-6.714, 3.902, 16.258], [0.524, 1.385, 16.288], [-0.925, 2.243, 17.216], [0.331, 4.758, 17.228], [-2.491, 4.753, 17.171], [-5.313, 4.748, 17.175], [-8.149, 4.757, 17.219], [-3.754, 2.234, 17.18], [-6.572, 2.23, 17.18], [-6.894, 7.27, 17.229], [-3.77, 2.197, 19.164], [-2.514, 4.705, 19.152], [-5.329, 4.735, 19.149], [-8.15, 4.78, 19.198], [-0.924, 2.234, 19.214], [-6.592, 2.212, 19.158], [-6.893, 7.309, 19.216], [0.309, 4.76, 19.232]]}, "structure_relaxed_in_r2scan": {"lattice_angstrom": [[2.518, 5.035, 0.0], [-10.071, 2.518, 0.0], [-4.671, 0.217, 33.515]], "species": ["O", "O", "O", "O", "O", "O", "O", "O", "Co", "Co", "Co", "Co", "Co", "Co", "Co", "Co", "O", "O", "O", "O", "O", "O", "O", "O", "C", "C", "C", "C", "C", "C", "C", "C", "O", "C", "C", "C", "C", "C", "C", "C", "C", "C", "C", "C", "C", "C", "C", "C", "C", "C", "C", "C", "C", "C", "C", "C", "C", "C", "C", "C", "C", "C", "C", "C", "C", "C", "C", "C", "C", "C", "C", "C", "C", "C", "C", "C", "C", "C", "C", "C", "C", "C", "C", "C", "C", "C", "C", "C", "C", "C", "C", "C", "C", "C", "C", "C", "C", "C", "C", "C", "C", "C", "C", "C", "C", "C", "C", "C", "C", "C", "C", "C", "C", "C", "C", "C", "C", "C", "C", "C", "C", "C", "C", "C", "C", "C", "C", "C", "C", "C", "C", "C", "C", "C", "C", "C", "C", "C", "C", "C", "C", "C", "C", "C", "C", "C", "C", "C", "C", "C", "C", "C", "C", "C", "C", "C", "C", "C", "C", "C", "C", "C", "C", "C", "C", "C", "C", "C", "C", "C", "C", "C", "C", "C", "C", "C", "C", "C", "C", "C", "C", "C", "C", "C", "C", "C", "C", "C", "C", "C", "C", "C", "C", "C", "C", "O", "C", "C", "C", "C", "C", "C", "C", "C", "O", "O", "O", "O", "O", "O", "O", "O", "Co", "Co", "Co", "Co", "Co", "Co", "Co", "Co", "O", "O", "O", "O", "O", "O", "O", "O", "Pd", "Pd", "Pd", "Pd", "Pd", "Pd", "Pd", "Pd", "O", "O", "O", "O", "O", "O", "O", "O", "Co", "Co", "Co", "Co", "Co", "Co", "Co", "Co", "O", "O", "O", "O", "O", "O", "O", "O", "Pd", "Pd", "Pd", "Pd", "Pd", "Pd", "Pd", "Pd"], "cartesian_positions_angstrom": [[-0.695, 4.468, -12.306], [2.096, 4.394, -12.3], [-1.983, 1.959, -12.285], [-3.479, 4.537, -12.235], [0.831, 1.916, -12.26], [-4.748, 2.07, -12.195], [-6.357, 4.482, -12.185], [-7.689, 2.019, -12.165], [-0.545, 2.812, -11.375], [-6.237, 2.883, -11.348], [0.604, 5.31, -11.365], [-2.111, 5.414, -11.341], [-9.226, 2.781, -11.328], [-3.299, 2.874, -11.303], [-7.861, 5.275, -11.299], [-4.953, 5.338, -11.238], [-1.735, 3.764, -10.296], [-0.768, 1.22, -10.291], [-3.626, 6.329, -10.232], [-6.448, 6.16, -10.224], [0.999, 3.722, -10.114], [-3.478, 1.289, -10.085], [-4.208, 3.801, -9.993], [-8.368, 3.749, -9.991], [-0.696, 1.257, -8.913], [-1.822, 3.766, -8.911], [-3.3, 6.356, -8.886], [-6.778, 6.217, -8.875], [-4.135, 1.296, -8.834], [1.614, 3.746, -8.844], [-9.083, 3.769, -8.797], [-3.505, 3.8, -8.791], [-6.29, 3.779, -8.74], [-1.264, 2.512, -8.105], [1.35, 5.032, -8.062], [-1.353, 5.036, -8.062], [-8.87, 2.475, -8.013], [-3.719, 5.084, -8.004], [-6.246, 2.564, -8.0], [-6.346, 4.988, -7.99], [-3.788, 2.529, -7.974], [-8.8, 5.03, -7.978], [-0.004, 5.034, -7.225], [-5.032, 5.078, -7.156], [-7.558, 2.479, -7.162], [-2.514, 2.453, -7.134], [-0.008, 2.584, -7.141], [-7.552, 7.542, -7.066], [-5.026, 2.567, -7.072], [-2.518, 5.055, -7.062], [-7.568, 4.989, -7.07], [-0.002, 3.796, -6.258], [-2.516, 1.235, -6.258], [-5.039, 6.297, -6.236], [-2.509, 3.77, -6.232], [-5.028, 3.807, -6.223], [-0.01, 1.272, -6.232], [-7.562, 3.748, -6.223], [-5.028, 1.278, -6.197], [-7.561, 6.283, -6.204], [-1.258, 3.782, -5.348], [-1.262, 1.253, -5.348], [1.253, 3.782, -5.334], [-6.294, 3.778, -5.337], [-3.769, 3.782, -5.338], [-3.768, 1.254, -5.334], [-6.301, 6.292, -5.332], [-8.82, 3.773, -5.339], [-3.775, 6.302, -5.332], [-1.258, 2.518, -4.456], [1.26, 5.039, -4.446], [-6.294, 2.523, -4.446], [-3.772, 2.52, -4.45], [1.254, 2.515, -4.449], [-8.816, 2.519, -4.447], [-6.294, 5.035, -4.447], [-3.773, 5.038, -4.448], [-1.259, 5.034, -4.448], [-7.553, 2.518, -3.561], [-7.553, 5.036, -3.561], [-5.036, 2.518, -3.561], [-5.036, 5.036, -3.561], [-2.518, 2.518, -3.561], [-2.518, 5.036, -3.561], [0.0, 0.0, -3.561], [0.0, 2.518, -3.561], [0.0, 5.036, -3.561], [-7.553, 3.777, -2.67], [-7.553, 6.294, -2.67], [-5.036, 3.777, -2.67], [-5.036, 6.294, -2.67], [-2.518, 3.777, -2.67], [-5.036, 1.259, -2.67], [0.0, 1.259, -2.67], [0.0, 3.777, -2.67], [-2.518, 1.259, -2.67], [-3.777, 6.294, -1.78], [-6.294, 3.777, -1.78], [-3.777, 1.259, -1.78], [-3.777, 3.777, -1.78], [-1.259, 1.259, -1.78], [-1.259, 3.777, -1.78], [-6.294, 6.294, -1.78], [-8.812, 3.777, -1.78], [1.259, 3.777, -1.78], [-6.294, 2.518, -0.89], [-6.294, 5.036, -0.89], [-3.777, 2.518, -0.89], [-3.777, 5.036, -0.89], [-1.259, 2.518, -0.89], [-1.259, 5.036, -0.89], [-8.812, 2.518, -0.89], [1.259, 2.518, -0.89], [1.259, 5.036, -0.89], [-2.518, 5.036, 0.0], [-5.036, 2.518, 0.0], [0.0, 5.036, 0.0], [-2.518, 2.518, 0.0], [0.0, 0.0, 0.0], [0.0, 2.518, 0.0], [-5.036, 5.036, 0.0], [-7.553, 2.518, 0.0], [-7.553, 5.036, 0.0], [-2.518, 6.294, 0.89], [-5.036, 3.777, 0.89], [-2.518, 1.259, 0.89], [-2.518, 3.777, 0.89], [0.0, 1.259, 0.89], [0.0, 3.777, 0.89], [-5.036, 6.294, 0.89], [-7.553, 3.777, 0.89], [-7.553, 6.294, 0.89], [-1.259, 3.777, 1.78], [-3.777, 1.259, 1.78], [1.259, 3.777, 1.78], [-1.259, 1.259, 1.78], [-6.294, 6.294, 1.78], [-8.812, 3.777, 1.78], [-3.777, 3.777, 1.78], [-3.777, 6.294, 1.78], [-6.294, 3.777, 1.78], [-1.259, 5.036, 2.67], [-3.777, 2.518, 2.67], [1.259, 5.036, 2.67], [-1.259, 2.518, 2.67], [-8.812, 2.518, 2.67], [1.259, 2.518, 2.67], [-3.777, 5.036, 2.67], [-6.294, 2.518, 2.67], [-6.294, 5.036, 2.67], [0.0, 2.518, 3.561], [0.0, 5.036, 3.561], [-7.553, 5.036, 3.561], [0.0, 0.0, 3.561], [-5.036, 5.036, 3.561], [-7.553, 2.518, 3.561], [-2.518, 2.518, 3.561], [-2.518, 5.036, 3.561], [-5.036, 2.518, 3.561], [-2.513, 1.263, 4.449], [0.004, 3.78, 4.45], [-5.044, 3.774, 4.448], [-5.035, 6.3, 4.448], [0.009, 1.255, 4.449], [-2.516, 6.29, 4.45], [-7.555, 3.772, 4.458], [-2.519, 3.776, 4.447], [-7.552, 6.297, 4.457], [-1.249, 1.273, 5.314], [-3.781, 6.281, 5.315], [-1.254, 3.806, 5.332], [-3.784, 3.748, 5.332], [-3.772, 1.253, 5.355], [-6.304, 3.79, 5.339], [1.267, 3.763, 5.338], [-8.808, 3.753, 5.367], [-6.295, 6.317, 5.361], [-6.293, 2.508, 6.174], [-1.246, 2.567, 6.179], [-3.788, 4.988, 6.183], [1.255, 5.046, 6.173], [-8.801, 4.968, 6.243], [-6.3, 5.102, 6.24], [-3.775, 2.477, 6.27], [-1.255, 5.068, 6.276], [-8.81, 2.515, 6.329], [-0.009, 2.519, 7.082], [-5.028, 5.035, 7.085], [-2.462, 2.558, 7.108], [-2.568, 4.986, 7.112], [-5.091, 2.476, 7.117], [0.057, 5.073, 7.124], [-7.462, 2.519, 7.17], [2.426, 5.04, 7.17], [-7.548, 5.042, 7.209], [-2.523, 3.77, 7.851], [-5.307, 3.762, 7.898], [0.272, 3.778, 7.905], [-4.675, 6.264, 7.947], [-0.36, 1.292, 7.951], [-2.039, 1.325, 7.993], [-2.994, 6.234, 7.991], [-8.116, 6.294, 8.017], [-6.99, 3.789, 8.017], [-4.602, 3.756, 9.098], [-0.441, 3.806, 9.101], [-5.338, 6.268, 9.193], [0.259, 1.313, 9.219], [-2.367, 1.391, 9.34], [-2.671, 6.258, 9.337], [-8.044, 6.338, 9.395], [-7.077, 3.788, 9.402], [-3.862, 2.216, 10.346], [-0.949, 2.279, 10.405], [-5.512, 4.681, 10.409], [0.416, 4.772, 10.44], [-6.7, 2.139, 10.448], [-6.898, 7.28, 10.472], [-2.573, 4.671, 10.456], [-8.265, 4.744, 10.48], [-1.122, 5.536, 11.273], [-2.455, 3.069, 11.291], [-4.063, 5.483, 11.302], [-5.334, 3.019, 11.343], [0.429, 3.118, 11.37], [-6.827, 5.596, 11.393], [-8.115, 3.088, 11.411], [-0.835, 0.644, 11.408], [-1.155, 5.545, 13.313], [-2.461, 3.048, 13.338], [-5.307, 3.019, 13.352], [-8.131, 3.06, 13.404], [-0.871, 0.582, 13.397], [-4.051, 5.524, 13.329], [-6.855, 5.571, 13.392], [0.4, 3.082, 13.388], [-1.192, 5.55, 15.337], [-2.452, 3.033, 15.344], [-5.3, 3.032, 15.348], [-8.138, 3.043, 15.389], [-0.884, 0.524, 15.394], [-4.037, 5.553, 15.337], [-6.878, 5.563, 15.384], [0.376, 3.04, 15.386], [-1.072, 3.893, 16.309], [-2.335, 1.369, 16.313], [-5.163, 1.365, 16.284], [-5.48, 6.408, 16.31], [1.755, 3.896, 16.338], [-3.903, 3.886, 16.283], [-6.739, 3.89, 16.311], [0.498, 1.374, 16.341], [-0.955, 2.228, 17.277], [0.301, 4.747, 17.286], [-2.522, 4.738, 17.23], [-5.339, 4.737, 17.232], [-8.177, 4.748, 17.275], [-3.784, 2.218, 17.239], [-6.601, 2.217, 17.238], [-6.923, 7.259, 17.286], [-3.808, 2.176, 19.237], [-2.538, 4.676, 19.227], [-5.348, 4.716, 19.217], [-8.172, 4.758, 19.271], [-0.947, 2.211, 19.283], [-6.624, 2.205, 19.23], [-6.911, 7.287, 19.294], [0.265, 4.749, 19.31]]}}, {"contact_face": "(0001)", "contact_strains_percent": [2.9, 1.8], "area_angstrom2": 50.7, "formula": "C144Co21O44Pd14", "electron_barrier_eV": 3.5, "hole_barrier_eV": 1.79, "interface_energy_J_per_m2": 2.31, "k_mesh": [6, 4, 1], "largest_force_eV_per_angstrom": 0.231, "relaxation_settled": true, "thickest_mixed_layer_angstrom": 0.0, "contact_atoms": 79, "contact_atoms_over_3.6_angstrom_from_the_semiconductors": 45, "structure_from_the_learned_potential": {"lattice_angstrom": [[-5.035, 0.0, 0.0], [-2.518, -10.071, 0.0], [3.41, 3.794, 31.693]], "species": ["O", "O", "O", "O", "O", "O", "O", "Co", "Co", "Co", "Co", "Co", "Co", "Co", "O", "O", "O", "O", "O", "O", "O", "O", "C", "C", "C", "C", "C", "C", "C", "C", "C", "C", "C", "C", "C", "C", "C", "C", "C", "C", "C", "C", "C", "C", "C", "C", "C", "C", "C", "C", "C", "C", "C", "C", "C", "C", "C", "C", "C", "C", "C", "C", "C", "C", "C", "C", "C", "C", "C", "C", "C", "C", "C", "C", "C", "C", "C", "C", "C", "C", "C", "C", "C", "C", "C", "C", "C", "C", "C", "C", "C", "C", "C", "C", "C", "C", "C", "C", "C", "C", "C", "C", "C", "C", "C", "C", "C", "C", "C", "C", "C", "C", "C", "C", "C", "C", "C", "C", "C", "C", "C", "C", "C", "C", "C", "C", "C", "C", "C", "C", "C", "C", "C", "C", "C", "C", "C", "C", "C", "C", "C", "C", "C", "C", "C", "C", "C", "C", "C", "C", "C", "C", "C", "C", "C", "C", "C", "C", "C", "C", "C", "C", "C", "C", "C", "C", "O", "O", "O", "O", "O", "O", "O", "O", "Co", "Co", "Co", "Co", "Co", "Co", "Co", "O", "O", "O", "O", "O", "O", "O", "Pd", "Pd", "Pd", "Pd", "Pd", "Pd", "Pd", "O", "O", "O", "O", "O", "O", "O", "Co", "Co", "Co", "Co", "Co", "Co", "Co", "O", "O", "O", "O", "O", "O", "O", "Pd", "Pd", "Pd", "Pd", "Pd", "Pd", "Pd"], "cartesian_positions_angstrom": [[-4.449, -5.375, -11.377], [-1.889, -6.744, -11.375], [-4.441, -8.189, -11.376], [-1.912, -3.852, -11.361], [-6.981, -9.604, -11.356], [-1.908, -0.985, -11.341], [-4.446, -2.425, -11.332], [-2.763, -2.423, -10.485], [-2.774, -5.378, -10.487], [-2.809, -8.216, -10.435], [-5.337, -9.538, -10.433], [-5.322, -3.94, -10.419], [-5.282, -6.753, -10.405], [-0.271, -0.973, -10.37], [-3.736, -9.737, -9.383], [-6.245, -7.948, -9.382], [-1.22, -2.508, -9.331], [-6.294, -5.201, -9.292], [-3.925, -4.786, -9.241], [-3.755, -7.218, -9.154], [-3.864, -2.528, -9.122], [-3.792, -0.307, -9.116], [-3.782, -9.55, -7.982], [-6.283, -8.085, -7.98], [-1.25, -2.944, -7.974], [-1.257, -4.623, -7.969], [-3.778, -7.905, -7.926], [-3.79, -4.536, -7.918], [-6.311, -9.724, -7.913], [-3.767, -2.932, -7.868], [-2.509, -7.637, -7.14], [-5.041, -7.632, -7.139], [-2.513, -4.948, -7.147], [-5.041, -4.942, -7.119], [-2.54, -9.986, -7.136], [-5.04, -9.984, -7.142], [-2.497, -2.591, -7.119], [-5.041, -2.597, -7.106], [-2.504, -6.29, -6.326], [-5.048, -6.287, -6.319], [-2.502, -1.25, -6.315], [-5.056, -1.255, -6.309], [-2.518, -8.814, -6.154], [-5.034, -8.811, -6.157], [-2.497, -3.772, -6.148], [-5.058, -3.772, -6.139], [-3.776, -6.3, -5.396], [-6.292, -6.288, -5.384], [-1.262, -1.248, -5.378], [-3.777, -1.251, -5.386], [-3.778, -3.772, -5.308], [-6.295, -8.816, -5.299], [-3.779, -8.806, -5.303], [-1.258, -3.781, -5.28], [-3.776, -5.038, -4.457], [-3.778, -0.005, -4.449], [-3.774, -2.508, -4.454], [-1.257, -0.0, -4.448], [-3.775, -7.547, -4.453], [-6.292, -7.547, -4.455], [-6.296, -5.046, -4.438], [-1.263, -2.501, -4.447], [-5.036, -10.071, -3.561], [-5.036, -7.553, -3.561], [-5.036, -5.036, -3.561], [-2.518, -10.071, -3.561], [-2.518, -7.553, -3.561], [-2.518, -5.036, -3.561], [-2.518, -2.518, -3.561], [-5.036, -2.518, -3.561], [-5.036, -8.812, -2.67], [-5.036, -6.294, -2.67], [-5.036, -3.777, -2.67], [-2.518, -8.812, -2.67], [-2.518, -6.294, -2.67], [-2.518, -3.777, -2.67], [-2.518, -1.259, -2.67], [-5.036, -1.259, -2.67], [-1.259, -1.259, -1.78], [-3.777, -8.812, -1.78], [-3.777, -6.294, -1.78], [-3.777, -1.259, -1.78], [-6.294, -8.812, -1.78], [-6.294, -6.294, -1.78], [-1.259, -3.777, -1.78], [-3.777, -3.777, -1.78], [-3.777, -10.071, -0.89], [-3.777, -7.553, -0.89], [-3.777, -5.036, -0.89], [-3.777, 0.0, -0.89], [-6.294, -7.553, -0.89], [-6.294, -5.036, -0.89], [-1.259, -2.518, -0.89], [-3.777, -2.518, -0.89], [-5.036, -2.518, 0.0], [-2.518, -10.071, 0.0], [-2.518, -7.553, 0.0], [-2.518, -2.518, 0.0], [-5.036, -10.071, 0.0], [-5.036, -7.553, 0.0], [-5.036, -5.036, 0.0], [-2.518, -5.036, 0.0], [-5.036, -1.259, 0.89], [-2.518, -8.812, 0.89], [-2.518, -6.294, 0.89], [-2.518, -1.259, 0.89], [-5.036, -8.812, 0.89], [-5.036, -6.294, 0.89], [-5.036, -3.777, 0.89], [-2.518, -3.777, 0.89], [-3.777, -3.777, 1.78], [-3.777, -1.259, 1.78], [-6.294, -8.812, 1.78], [-1.259, -3.777, 1.78], [-1.259, -1.259, 1.78], [-3.777, -8.812, 1.78], [-3.777, -6.294, 1.78], [-6.294, -6.294, 1.78], [-3.777, -2.518, 2.67], [-6.294, -10.071, 2.67], [-6.294, -7.553, 2.67], [-1.259, -2.518, 2.67], [-3.777, -10.071, 2.67], [-3.777, -7.553, 2.67], [-3.777, -5.036, 2.67], [-1.259, -5.036, 2.67], [-2.518, -5.036, 3.561], [-2.518, -2.518, 3.561], [-5.036, -10.071, 3.561], [-5.036, -5.036, 3.561], [-5.036, -2.518, 3.561], [-2.518, -10.071, 3.561], [-2.518, -7.553, 3.561], [-5.036, -7.553, 3.561], [-2.513, -8.807, 4.401], [-5.044, -3.781, 4.41], [-5.033, -8.808, 4.405], [-2.526, -3.775, 4.411], [-5.03, -1.261, 4.486], [-2.518, -1.266, 4.503], [-2.524, -6.297, 4.497], [-5.035, -6.292, 4.507], [-3.759, -8.806, 5.255], [-1.265, -3.782, 5.264], [-6.304, -8.811, 5.266], [-3.788, -3.782, 5.271], [-1.235, -1.258, 5.417], [-3.799, -1.259, 5.422], [-6.31, -6.298, 5.437], [-3.766, -6.299, 5.431], [-3.768, -9.986, 6.217], [-6.319, -9.994, 6.234], [-1.271, -4.954, 6.257], [-3.761, -7.637, 6.245], [-1.26, -2.603, 6.238], [-3.799, -2.596, 6.25], [-3.774, -4.963, 6.261], [-6.289, -7.635, 6.266], [-5.046, -9.658, 6.977], [-2.521, -2.869, 7.016], [-5.036, -4.682, 7.038], [-5.016, -8.051, 7.035], [-2.506, -7.948, 7.084], [-2.529, -4.507, 7.094], [-2.529, -9.622, 7.09], [-5.056, -3.036, 7.094], [-2.494, -2.238, 8.234], [-4.954, -10.071, 8.23], [-5.057, -5.368, 8.268], [-4.886, -7.802, 8.361], [-2.524, -7.372, 8.41], [-0.044, 0.009, 8.449], [-2.57, -4.642, 8.497], [-5.089, -2.846, 8.497], [-0.988, -1.536, 9.487], [-3.536, -5.83, 9.524], [-3.494, -8.635, 9.54], [-3.484, -3.044, 9.549], [-6.008, -4.371, 9.551], [-6.044, -7.216, 9.607], [-3.536, -0.042, 9.601], [-4.37, -1.506, 10.448], [-1.856, -0.067, 10.453], [-1.837, -2.977, 10.477], [-1.89, -5.84, 10.498], [-6.919, -8.717, 10.51], [-4.378, -4.391, 10.499], [-4.372, -7.206, 10.503], [-6.906, -8.705, 12.499], [-4.374, -7.253, 12.504], [-1.872, -5.829, 12.498], [-4.377, -1.526, 12.461], [-1.856, -0.075, 12.469], [-4.38, -4.402, 12.497], [-1.854, -2.954, 12.482], [-6.887, -8.705, 14.489], [-4.374, -7.269, 14.491], [-1.854, -5.835, 14.484], [-4.38, -1.513, 14.461], [-1.861, -0.069, 14.467], [-4.371, -4.394, 14.477], [-1.857, -2.953, 14.47], [-2.698, -7.271, 15.42], [-5.218, -5.828, 15.414], [-2.7, -4.393, 15.406], [-0.185, -0.075, 15.403], [-5.215, -8.708, 15.417], [-5.218, -2.953, 15.4], [-2.705, -1.512, 15.392], [-3.542, -5.829, 16.343], [-6.063, -4.384, 16.336], [-3.541, -2.949, 16.328], [-3.538, -8.711, 16.35], [-6.056, -7.265, 16.35], [-1.03, -1.513, 16.324], [-3.545, -0.077, 16.334], [-3.538, -0.079, 18.329], [-3.545, -8.709, 18.345], [-6.052, -7.256, 18.343], [-3.531, -2.96, 18.314], [-1.03, -1.534, 18.312], [-3.544, -5.834, 18.329], [-6.057, -4.383, 18.316]]}, "structure_relaxed_in_r2scan": {"lattice_angstrom": [[-5.035, 0.0, 0.0], [-2.518, -10.071, 0.0], [3.425, 3.63, 31.77]], "species": ["O", "O", "O", "O", "O", "O", "O", "Co", "Co", "Co", "Co", "Co", "Co", "Co", "O", "O", "O", "O", "O", "O", "O", "O", "C", "C", "C", "C", "C", "C", "C", "C", "C", "C", "C", "C", "C", "C", "C", "C", "C", "C", "C", "C", "C", "C", "C", "C", "C", "C", "C", "C", "C", "C", "C", "C", "C", "C", "C", "C", "C", "C", "C", "C", "C", "C", "C", "C", "C", "C", "C", "C", "C", "C", "C", "C", "C", "C", "C", "C", "C", "C", "C", "C", "C", "C", "C", "C", "C", "C", "C", "C", "C", "C", "C", "C", "C", "C", "C", "C", "C", "C", "C", "C", "C", "C", "C", "C", "C", "C", "C", "C", "C", "C", "C", "C", "C", "C", "C", "C", "C", "C", "C", "C", "C", "C", "C", "C", "C", "C", "C", "C", "C", "C", "C", "C", "C", "C", "C", "C", "C", "C", "C", "C", "C", "C", "C", "C", "C", "C", "C", "C", "C", "C", "C", "C", "C", "C", "C", "C", "C", "C", "C", "C", "C", "C", "C", "C", "O", "O", "O", "O", "O", "O", "O", "O", "Co", "Co", "Co", "Co", "Co", "Co", "Co", "O", "O", "O", "O", "O", "O", "O", "Pd", "Pd", "Pd", "Pd", "Pd", "Pd", "Pd", "O", "O", "O", "O", "O", "O", "O", "Co", "Co", "Co", "Co", "Co", "Co", "Co", "O", "O", "O", "O", "O", "O", "O", "Pd", "Pd", "Pd", "Pd", "Pd", "Pd", "Pd"], "cartesian_positions_angstrom": [[-4.434, -5.201, -11.41], [-1.984, -6.616, -11.317], [-4.48, -8.088, -11.381], [-1.766, -3.778, -11.555], [-7.0, -9.541, -11.374], [-1.986, -0.938, -11.304], [-4.433, -2.362, -11.402], [-2.762, -2.577, -10.529], [-2.763, -4.981, -10.534], [-2.822, -8.137, -10.448], [-5.341, -9.485, -10.445], [-5.282, -3.783, -10.49], [-5.32, -6.63, -10.393], [-0.286, -0.928, -10.385], [-3.736, -9.727, -9.378], [-6.254, -7.889, -9.379], [-1.241, -2.489, -9.344], [-6.282, -5.071, -9.341], [-3.916, -5.0, -9.16], [-3.786, -7.272, -9.139], [-3.903, -2.549, -9.153], [-3.787, -0.272, -9.137], [-3.772, -9.553, -7.983], [-6.292, -8.07, -7.985], [-1.253, -2.945, -7.992], [-1.251, -4.601, -7.991], [-3.785, -7.909, -7.922], [-3.775, -4.613, -7.906], [-6.301, -9.712, -7.919], [-3.774, -2.937, -7.901], [-2.508, -7.63, -7.138], [-5.051, -7.632, -7.134], [-2.5, -4.96, -7.139], [-5.043, -4.954, -7.119], [-2.532, -9.999, -7.134], [-5.024, -9.997, -7.139], [-2.5, -2.594, -7.137], [-5.045, -2.604, -7.118], [-2.502, -6.294, -6.32], [-5.05, -6.293, -6.313], [-2.502, -1.26, -6.319], [-5.051, -1.265, -6.312], [-2.516, -8.814, -6.156], [-5.033, -8.817, -6.156], [-2.501, -3.777, -6.152], [-5.056, -3.779, -6.139], [-3.774, -6.298, -5.393], [-6.296, -6.297, -5.383], [-1.26, -1.259, -5.381], [-3.775, -1.256, -5.395], [-3.776, -3.775, -5.304], [-6.293, -8.818, -5.3], [-3.776, -8.814, -5.301], [-1.262, -3.782, -5.283], [-3.776, -5.041, -4.456], [-3.777, -0.01, -4.451], [-3.776, -2.509, -4.456], [-1.258, -0.008, -4.449], [-3.777, -7.551, -4.454], [-6.294, -7.548, -4.452], [-6.295, -5.049, -4.444], [-1.26, -2.511, -4.447], [-5.036, -10.071, -3.561], [-5.036, -7.553, -3.561], [-5.036, -5.036, -3.561], [-2.518, -10.071, -3.561], [-2.518, -7.553, -3.561], [-2.518, -5.036, -3.561], [-2.518, -2.518, -3.561], [-5.036, -2.518, -3.561], [-5.036, -8.812, -2.67], [-5.036, -6.294, -2.67], [-5.036, -3.777, -2.67], [-2.518, -8.812, -2.67], [-2.518, -6.294, -2.67], [-2.518, -3.777, -2.67], [-2.518, -1.259, -2.67], [-5.036, -1.259, -2.67], [-1.259, -1.259, -1.78], [-3.777, -8.812, -1.78], [-3.777, -6.294, -1.78], [-3.777, -1.259, -1.78], [-6.294, -8.812, -1.78], [-6.294, -6.294, -1.78], [-1.259, -3.777, -1.78], [-3.777, -3.777, -1.78], [-3.777, -10.071, -0.89], [-3.777, -7.553, -0.89], [-3.777, -5.036, -0.89], [-3.777, 0.0, -0.89], [-6.294, -7.553, -0.89], [-6.294, -5.036, -0.89], [-1.259, -2.518, -0.89], [-3.777, -2.518, -0.89], [-5.036, -2.518, 0.0], [-2.518, -10.071, 0.0], [-2.518, -7.553, 0.0], [-2.518, -2.518, 0.0], [-5.036, -10.071, 0.0], [-5.036, -7.553, 0.0], [-5.036, -5.036, 0.0], [-2.518, -5.036, 0.0], [-5.036, -1.259, 0.89], [-2.518, -8.812, 0.89], [-2.518, -6.294, 0.89], [-2.518, -1.259, 0.89], [-5.036, -8.812, 0.89], [-5.036, -6.294, 0.89], [-5.036, -3.777, 0.89], [-2.518, -3.777, 0.89], [-3.777, -3.777, 1.78], [-3.777, -1.259, 1.78], [-6.294, -8.812, 1.78], [-1.259, -3.777, 1.78], [-1.259, -1.259, 1.78], [-3.777, -8.812, 1.78], [-3.777, -6.294, 1.78], [-6.294, -6.294, 1.78], [-3.777, -2.518, 2.67], [-6.294, -10.071, 2.67], [-6.294, -7.553, 2.67], [-1.259, -2.518, 2.67], [-3.777, -10.071, 2.67], [-3.777, -7.553, 2.67], [-3.777, -5.036, 2.67], [-1.259, -5.036, 2.67], [-2.518, -5.036, 3.561], [-2.518, -2.518, 3.561], [-5.036, -10.071, 3.561], [-5.036, -5.036, 3.561], [-5.036, -2.518, 3.561], [-2.518, -10.071, 3.561], [-2.518, -7.553, 3.561], [-5.036, -7.553, 3.561], [-2.513, -8.812, 4.4], [-5.036, -3.78, 4.41], [-5.036, -8.811, 4.413], [-2.52, -3.774, 4.411], [-5.034, -1.257, 4.491], [-2.521, -1.261, 4.506], [-2.518, -6.292, 4.492], [-5.035, -6.292, 4.505], [-3.758, -8.811, 5.254], [-1.26, -3.778, 5.264], [-6.308, -8.811, 5.267], [-3.779, -3.773, 5.267], [-1.242, -1.258, 5.422], [-3.796, -1.259, 5.431], [-6.31, -6.292, 5.428], [-3.76, -6.295, 5.424], [-3.766, -9.99, 6.23], [-6.306, -9.995, 6.248], [-1.274, -4.957, 6.25], [-3.765, -7.632, 6.23], [-1.248, -2.595, 6.243], [-3.79, -2.594, 6.249], [-3.766, -4.957, 6.246], [-6.305, -7.625, 6.248], [-5.034, -9.651, 7.015], [-2.514, -2.874, 7.031], [-5.033, -4.679, 7.034], [-5.032, -7.976, 7.013], [-2.519, -7.981, 7.098], [-2.525, -4.516, 7.096], [-2.52, -9.638, 7.1], [-5.043, -3.034, 7.096], [-2.506, -2.244, 8.248], [-4.91, -10.045, 8.265], [-5.028, -5.315, 8.252], [-4.896, -7.595, 8.269], [-2.529, -7.511, 8.449], [-0.021, -0.024, 8.452], [-2.559, -4.696, 8.49], [-5.078, -2.857, 8.491], [-0.972, -1.582, 9.498], [-3.495, -5.951, 9.505], [-3.532, -8.794, 9.598], [-3.472, -3.097, 9.557], [-5.991, -4.446, 9.559], [-6.049, -7.601, 9.644], [-3.535, 0.066, 9.64], [-4.308, -1.572, 10.416], [-1.863, -0.144, 10.513], [-1.813, -3.039, 10.484], [-1.794, -5.966, 10.428], [-7.048, -8.804, 10.665], [-4.334, -4.493, 10.493], [-4.379, -7.378, 10.52], [-6.99, -8.79, 12.599], [-4.375, -7.354, 12.528], [-1.826, -5.916, 12.471], [-4.346, -1.61, 12.454], [-1.86, -0.158, 12.515], [-4.347, -4.494, 12.497], [-1.829, -3.032, 12.49], [-6.888, -8.776, 14.558], [-4.369, -7.336, 14.521], [-1.847, -5.91, 14.498], [-4.37, -1.602, 14.474], [-1.859, -0.152, 14.502], [-4.366, -4.478, 14.499], [-1.848, -3.044, 14.49], [-2.691, -7.337, 15.462], [-5.215, -5.904, 15.453], [-2.694, -4.471, 15.44], [-0.179, -0.162, 15.432], [-5.21, -8.779, 15.448], [-5.208, -3.038, 15.428], [-2.698, -1.605, 15.418], [-3.54, -5.899, 16.391], [-6.058, -4.464, 16.381], [-3.541, -3.033, 16.381], [-3.53, -8.789, 16.379], [-6.055, -7.34, 16.408], [-1.019, -1.606, 16.358], [-3.536, -0.166, 16.322], [-3.433, -0.158, 18.28], [-3.528, -8.788, 18.365], [-6.078, -7.338, 18.427], [-3.562, -3.032, 18.41], [-1.012, -1.593, 18.352], [-3.559, -5.916, 18.391], [-6.077, -4.453, 18.383]]}}], "notes_on_the_results": {"notes": ["the search could add or remove atoms at the chemical potentials given, as if from a reservoir, and the interface energy includes what that gained; had the two crystals been their only source, with pure elements left over, the same cells would give 4.30 J/m², or less if those elements reacted in turn"]}, "run_times": ["structure search with the learned potential PET-MAD, 3 runs (176 to 268 atoms): 1,185 to 1,681 s each on 16 vCPUs (AMD EPYC).", "r²SCAN relaxation in our DFT code, 2 runs (223 to 268 atoms): 1,042 to 1,087 s each on 16 vCPUs (AMD EPYC, Intel Xeon).", "r²SCAN single point in our DFT code (268 atoms): 5,560 s on 16 vCPUs (AMD EPYC).", "r²SCAN single point in our DFT code (223 atoms): 244 s on 16 vCPUs (AMD EPYC)."]}